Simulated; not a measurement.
{"formula": "KCrSn2Cl8", "space_group": "P-1", "property": "electric field gradients and quadrupole couplings", "method": {"name": "r²SCAN+U+rVV10 (U = 1 eV on Cr)", "program": "dft", "known_error": "In our tests on 74 crystals, none a known magnet or with a U, 83 quadrupole couplings lay typically 10% from the measured ones, but small ones can be far off, and in four salts with nearly degenerate d orbitals Fe's Mössbauer splittings were mostly 1.6 to 3 times too large."}, "notes": ["The gradients are for atoms at rest. Vzz is the tensor's principal value of largest size. A coupling is the size of eQVzz/h, for the isotope's tabulated quadrupole moment Q (Stone, IAEA, INDC(NDS)-0833, 2021). A site's number counts its element's sites in the structure's order.", "Spin–orbit coupling is left out, which can move the gradients at and beside Sn. In our tests it moved some heavy elements' by next to nothing, and Bi's in Bi₂Se₃ by over half.", "The gradients are those of the magnetic state, whose order, uneven filling of the orbitals or slight distortion can give a site a gradient or an asymmetry that the structure's symmetry forbids. Where it makes a site's atoms differ, the largest is given. An NQR line leaves out the hyperfine field of that order, which would split it.", "The remaining notes are on the crystal's structure and ground state.", "In our tests on five chlorides and bromides, the gap in r²SCAN with a U was up to 1.5 eV too narrow.", "r²SCAN+U+rVV10 can choose the wrong magnetic order, or give one to a crystal that really has none."], "caution": "The crystal's structure or ground state is in some doubt; see the notes after the results.", "values": {"sites": {"K": {"Vzz_1e21_V_per_m2": -2.12, "asymmetry": 0.14, "isotope": "39K", "quadrupole_coupling_size_MHz": 3.08, "highest_NQR_line_MHz": 1.55}, "Cr": {"Vzz_1e21_V_per_m2": 2.92, "asymmetry": 0.16, "isotope": "53Cr", "quadrupole_coupling_size_MHz": 10.6, "highest_NQR_line_MHz": 5.32}, "Sn": {"Vzz_1e21_V_per_m2": -8.88, "asymmetry": 0.25}, "Cl1": {"Vzz_1e21_V_per_m2": -8.36, "asymmetry": 0.8, "Vzz_axis": "at 89° to its shortest bond (to Cr)", "isotope": "35Cl", "quadrupole_coupling_size_MHz": 16.5, "highest_NQR_line_MHz": 9.09}, "Cl2": {"Vzz_1e21_V_per_m2": 11.9, "asymmetry": 0.57, "Vzz_axis": "towards a neighbouring Cr", "isotope": "35Cl", "quadrupole_coupling_size_MHz": 23.6, "highest_NQR_line_MHz": 12.4}, "Cl3": {"Vzz_1e21_V_per_m2": 7.93, "asymmetry": 0.67, "Vzz_axis": "at 19° to its shortest bond (to Sn)", "isotope": "35Cl", "quadrupole_coupling_size_MHz": 15.7, "highest_NQR_line_MHz": 8.4}, "Cl4": {"Vzz_1e21_V_per_m2": -10.3, "asymmetry": 0.36, "Vzz_axis": "at 89° to its shortest bond (to Cr)", "isotope": "35Cl", "quadrupole_coupling_size_MHz": 20.4, "highest_NQR_line_MHz": 10.4}}}, "structure": {"cell": {"a": 6.385, "b": 6.483, "c": 8.133, "alpha": 88.26, "beta": 71.7, "gamma": 97.18}, "sites": [["K", "1a", 0, 0, 0], ["Cr", "1b", 0, 0, 0.5], ["Sn", "2i", 0.3577, 0.4587, 0.2742], ["Cl", "2i", 0.0994, 0.7046, 0.6128], ["Cl", "2i", 0.2176, 0.2094, 0.6326], ["Cl", "2i", 0.2536, 0.5638, 0.0011], ["Cl", "2i", 0.317, 0.0404, 0.2413]], "relaxed_in": "r²SCAN+U+rVV10 (U = 1 eV on Cr)", "starting_structure": "a calculated one from the Alexandria database"}, "ground_state": {"method": "r²SCAN+U+rVV10", "program": "dft", "energy_above_hull_meV_per_atom": 34, "magnetic_order": "ferromagnetic", "kind_of_order_is_decided_in_this_method": false}, "notes_on_the_results": {"notes": ["By Löwdin's projections, Cl1's p orbital along the axis of Vzz holds 1.91 electrons, and the two across it 1.76 each on average; Cl2's p orbital along the axis of Vzz holds 1.71 electrons, and the two across it 1.91 each on average; Cl4's p orbital along the axis of Vzz holds 1.94 electrons, and the two across it 1.75 each on average. These counts move charge from anions to cations, so they compare only between sites with like neighbours, and to about 0.03 electron. In our tests an imbalance of under 0.2 electron followed the gradient poorly.", "The remaining notes are on the crystal's structure and ground state.", "The crystal's relaxation moved far from the starting structure.", "The magnetic order is undecided, since the lowest states are too close to rank with confidence.", "The gap depends on the order: in r²SCAN+U+rVV10 and on the same k-points, another state, with opposed spins and no net moment, has a gap that is 0.07 eV wider."]}, "run_times": {"this_property": ["r²SCAN+U+rVV10 single point with electric field gradients (12 atoms, 144 k-points, spin-polarised): 23 s on 16 vCPUs (AMD EPYC).", "r²SCAN+U+rVV10 single point (12 atoms, 144 k-points, spin-polarised): 25 s on 16 vCPUs (AMD EPYC).", "Together these used 13 vCPU-minutes."]}}